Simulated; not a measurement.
{"formula": "Ba2SmInSe5", "space_group": "Cmc2_1", "property": "an insulator's quasiparticle gap, as photoemission measures it", "method": {"name": "G₀W₀, starting from the crystal as relaxed in r²SCAN+rVV10", "program": "dft", "settings": {"start": "PBE"}, "as_run": ["G₀W₀ from PBE, by the DFT code, on the structure that r²SCAN+rVV10 relaxed in the DFT code, with the screening's full dependence on frequency and without spin–orbit coupling or phonons."], "by_quantity": ["band gap, least direct gap: G₀W₀ from PBE"], "in_general": "One step of many-body perturbation theory corrects a starting functional's band edges for screened exchange and correlation. Excitons, phonons and spin–orbit coupling, which usually lower absorption edges, are left out. Started from r²SCAN it averaged 0.1 eV above 24 simple solids' measured gaps, and started from HSE06 0.3, scattering by 0.2. From r²SCAN, shallow filled d levels left gaps too narrow, by 1.4 eV in CuCl and 0.5 in ZnO, probably partly because our basis is incomplete. The DFT code calculates the quasiparticle levels. Our own scripts extrapolate them in plane waves and k-points, interpolate the corrections onto the crystal's denser bands, and for heavy atoms may estimate spin–orbit coupling from its effect in r²SCAN.", "caveats": ["One step of GW depends on its start. From PBE it usually leaves gaps too narrow, most with shallow filled d levels, or where it more than doubles PBE's gap.", "Our PAW files hold the 4f electrons of Sm in the core, as those of a trivalent ion, so its 4f moments and levels are left out unless a method treats that shell by name."]}, "notes": ["G₀W₀ from PBE, by the DFT code, on the structure that r²SCAN+rVV10 relaxed in the DFT code, with the screening's full dependence on frequency and without spin–orbit coupling or phonons.", "The 4f electrons of Sm are held in the core, so this is the gap between the other bands, and any 4f level inside it is missed. There is no harder PAW file with that core, so every run has the usual one for Sm. Spin–orbit coupling on In can narrow the gap by tenths of an eV or more where its p or d states form a band edge, above all a degenerate one, and any change that the coupling has been found to make in this crystal's gap by another method is a guide to how much."], "structure": {"cell": {"a": 4.302, "b": 18.905, "c": 13.325}, "sites": [["Ba", "4a", 0, 0.1164, 0], ["Ba", "4a", 0, 0.1312, 0.3675], ["Sm", "4a", 0, 0.211, 0.6646], ["In", "4a", 0, 0.4486, 0.2449], ["Se", "4a", 0, 0.0481, 0.6322], ["Se", "4a", 0, 0.2909, 0.021], ["Se", "4a", 0, 0.3143, 0.3158], ["Se", "4a", 0, 0.3588, 0.6813], ["Se", "4a", 0, 0.4948, 0.9166]], "relaxed_in": "r²SCAN+rVV10", "starting_structure": "a measured one from the Crystallography Open Database"}, "values": {"band_gap_by_G₀W₀_from_PBE_in_eV": 2.17, "least_direct_gap_by_G₀W₀_from_PBE_in_eV": 2.17, "excess_of_the_least_direct_gap_over_the_band_gap_by_G₀W₀_from_PBE_in_eV": 0}, "notes_on_the_results": {"notes": ["Band gap by G₀W₀: 2.17 eV, direct, at Γ.", "In PBE, G₀W₀'s two edge states lie 1.13 eV apart. With bare exact exchange in place of PBE's exchange and correlation they would lie 7.1 eV apart, so screening takes back 4.9 eV. The quasiparticles' weights Z are 0.76 at the top and 0.79 at the bottom.", "Convergence: 24 k-points, with the screening and the empty bands cut off at 100 eV, give an unconverged 2.07 eV. Extrapolating the mesh, from 10 and 24 points, changes that by +0.02 eV. Extrapolating the basis, by runs with harder PAW files and cutoffs of up to 260 eV on a coarser mesh, and by a remainder that is fitted to higher cutoffs in small cells, changes it by +0.08 eV. The numerical error is about ±0.06 eV, mostly from the basis."], "on_the_method": {"caveats": ["The numerical error is about ±0.06 eV, mostly from the basis."], "uncertainty_of_the_calculation": {"band gap": "0.06 eV"}}}, "run_times": {"this_calculation": ["G₀W₀@PBE quasiparticle energies with their ground state, 3 runs (18 atoms): from 14 min (3 k-points, 1,354 bands, 100 eV screening cutoff) to 46 min (3 k-points, 1,456 bands, 105 eV screening cutoff) on 4 vCPUs (Intel Xeon), summing to 89 min.", "G₀W₀@PBE quasiparticle energies with their ground state, 2 runs (18 atoms): 16 min (3 k-points, 2,740 bands, 165 eV screening cutoff) and 22 min (10 k-points, 1,354 bands, 100 eV screening cutoff) on 16 vCPUs.", "G₀W₀@PBE quasiparticle energies with their ground state, 2 runs (18 atoms): 33 min (3 k-points, 5,290 bands, 260 eV screening cutoff) and 48 min (24 k-points, 1,354 bands, 100 eV screening cutoff) on 60 vCPUs (AMD EPYC).", "r²SCAN+rVV10 single point with band energies, 2 runs (18 atoms, 20 k-points): 18 s (bands at 3 k-points) and 30 s (bands at 5 k-points) on 4 vCPUs.", "Together these used 97 vCPU-hours."]}}